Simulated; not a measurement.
{"formula": "Ba2CaWO6", "space_group": "I4/m", "property": "Bader charges", "method": {"name": "r²SCAN, with Bader's analysis of the density", "program": "our DFT code", "known_error": "In our tests on over 100 crystals, our DFT code's and VASP's mean charges of an element differed by 0.01 e in the median, and by about 0.3 e at most, in perchlorates, where our DFT code's match a calculation with all the electrons."}, "notes": ["A Bader charge is not an oxidation state: in a salt it's usually smaller, and in an alloy it also counts how the atoms share the space.", "Our own script averages the atoms' charges, and gives any maximum of the density on a bond between two like atoms of a non-metal or metalloid to those atoms.", "The values leave out spin–orbit coupling.", "The remaining notes are on the crystal's structure and ground state.", "In a wide-gap oxide of Ti, V, Nb, Ta, Mo or W, the gap in r²SCAN is typically 0 to 15% below the measured edge of absorption, by our tests."], "structure": {"cell": {"a": 5.928, "c": 8.441}, "sites": [["Ba", "4d", 0, 0.5, 0.25], ["Ca", "2a", 0, 0, 0], ["W", "2b", 0, 0, 0.5], ["O", "4e", 0, 0, 0.2717], ["O", "8h", 0.2443, 0.2998, 0]], "relaxed_in": "r²SCAN", "starting_structure": "a measured one from the Crystallography Open Database"}, "values": {"mean_charges_e": {"Ba": 1.6, "Ca": 1.57, "W": 3.13, "O": -1.32}, "mean_basin_volumes_Å3": {"Ba": 22.9, "Ca": 10.9, "W": 8.4, "O": 13.8}}, "ground_state": {"method": "r²SCAN", "program": "our DFT code", "energy_above_hull_meV_per_atom": 0, "magnetic_order": "none"}, "run_times": {"this_property": ["Our DFT code, r²SCAN single point with Bader charges (10 atoms, 245 k-points): 8 s on 4 vCPUs (AMD EPYC)."]}}